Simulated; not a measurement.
{"formula": "PdIn6Ge2", "space_group": "P-62m", "property": "orbital make-up of the electronic states", "method": {"name": "r²SCAN, with Löwdin's projections of the states", "program": "our DFT code", "known_error": "In our tests on 61 crystals, our DFT code and VASP agreed within 0.05 eV on a centre and 1 point on a share nine times in ten, but another choice of orbitals often changes a share by 10 to 60% of itself, and typically moves a centre by 0.1 eV, or by 0.3 for an early metal's d and 0.7 for a metal's p."}, "notes": ["Our DFT code projects the states on free atoms' orbitals, made orthogonal by Löwdin's method, and our own script averages over energy, so counts and shares are approximate.", "A shell's centre is the mean energy of the middle 80% of its filled states, over all its element's atoms, and its marks are the means around their 10% and 90% points. Its count includes its share of the bonds, so a formally empty shell has one too.", "Energies are from the Fermi level, and states are counted down to −12 eV, or −17 for In 5s, In 5p, Ge 4s and Ge 4p. A shell may have gaps between its marks, so its centre is a mean and needn't be a level. Weight in a distant band can pull a mark far out, and the centre too.", "Densities of states are of both spins, and are converged to about 5%, except beside narrow peaks and in dips. Those at the Fermi level are averaged over about 0.1 eV, so beside a steep edge they take in its tail.", "The rest of the states lies in shells that aren't named, such as most elements' outer s, or in no orbital, as between the atoms. Most metals' empty p shells aren't projected on, so their neighbours' counts and shares take in part of that weight.", "These states are calculated without spin–orbit coupling, which would split In 5p."], "values": {"filled_shells": {"Pd 4d": {"electrons_per_atom": 9.3, "centre_eV": -3.55, "lower_mark_eV": -4.8, "upper_mark_eV": -2.3}, "In 5s": {"electrons_per_atom": 1.2, "centre_eV": -4.8, "lower_mark_eV": -8.9, "upper_mark_eV": -0.9}, "In 5p": {"electrons_per_atom": 1.7, "centre_eV": -4.05, "lower_mark_eV": -9.3, "upper_mark_eV": -0.7}, "Ge 4s": {"electrons_per_atom": 1.5, "centre_eV": -8.01, "lower_mark_eV": -10.5, "upper_mark_eV": -2.9}, "Ge 4p": {"electrons_per_atom": 2.7, "centre_eV": -3.12, "lower_mark_eV": -7.0, "upper_mark_eV": -0.7}}, "states_at_the_fermi_level_per_eV_per_atom": 0.42, "mean_states_per_eV_per_atom_in_ranges_from_the_fermi_level": {"−1.5 to 0 eV": 0.4, "−0.3 to 0 eV": 0.37, "0 to 0.3 eV": 0.39, "0 to 1.5 eV": 0.39}, "shares_at_the_fermi_level_percent": {"In 5p": 37, "In 5s": 27, "Ge 4p": 23, "Pd 4d": 5, "Ge 4s": 5, "the rest": 4}, "states_at_the_fermi_level_per_eV_per_atom_of_its_element": {"Pd 4d": 0.19, "In 5s": 0.17, "In 5p": 0.23, "Ge 4s": 0.095, "Ge 4p": 0.43}}, "structure": {"cell": {"a": 7.469, "c": 4.221}, "sites": [["Pd", "1a", 0, 0, 0], ["In", "3f", 0.3864, 0, 0], ["In", "3g", 0.7454, 0, 0.5], ["Ge", "2d", "1/3", "2/3", 0.5]], "relaxed_in": "r²SCAN", "starting_structure": "a calculated one from the Open Quantum Materials Database"}, "ground_state": {"method": "r²SCAN", "program": "our DFT code", "energy_above_hull_meV_per_atom": 104, "magnetic_order": "none"}, "notes_on_the_results": {"notes": ["Within 1.5 eV of the Fermi level the density of states, per eV and atom and averaged over about 0.1 eV, is highest (0.47) at −1.20 eV. Within 1.5 eV of the Fermi level it is lowest (0.32) at −0.30 eV."]}, "run_times": {"this_property": ["Our DFT code, r²SCAN single point with density of states (9 atoms, 324 k-points, 1,600-point k-mesh for the density of states): 22 s on 16 vCPUs (AMD EPYC)."]}}